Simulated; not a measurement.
{"formula": "Rh2Pt9Zn", "space_group": "P4/mmm", "property": "electric field gradients and quadrupole couplings", "method": {"name": "r²SCAN", "program": "dft", "known_error": "These runs use the DFT code's usual PAW data, as the ground state did."}, "notes": ["The gradients are for atoms at rest. Vzz is the tensor's principal value of largest size. A coupling is the size of eQVzz/h, for the isotope's tabulated quadrupole moment Q (Stone, IAEA, INDC(NDS)-0833, 2021). A site's number counts its element's sites in the structure's order.", "Spin–orbit coupling is left out, which can move the gradients at and beside Pt. In our tests it moved some heavy elements' by next to nothing, and Bi's in Bi₂Se₃ by over half.", "The gradients are those of the magnetic state, whose order, uneven filling of the orbitals or slight distortion can give a site a gradient or an asymmetry that the structure's symmetry forbids. Where it makes a site's atoms differ, the largest is given. An NQR line leaves out the hyperfine field of that order, which would split it."], "caution": "Some of these results are doubtful; see the notes after them.", "values": {"sites": {"Rh": {"Vzz_1e21_V_per_m2": 0.73, "asymmetry": 0.0}, "Pt1": {"Vzz_1e21_V_per_m2": -5.41, "asymmetry": 0.0, "Vzz_axis": "along c"}, "Pt2": {"Vzz_1e21_V_per_m2": -2.2, "asymmetry": 0.73, "Vzz_axis": "at right angles to c"}, "Pt3": {"Vzz_1e21_V_per_m2": -3.03, "asymmetry": 0.0, "Vzz_axis": "along c"}, "Pt4": {"Vzz_1e21_V_per_m2": -3.78, "asymmetry": 0.43, "Vzz_axis": "at right angles to c"}, "Zn": {"Vzz_1e21_V_per_m2": -0.3, "asymmetry": 0.0, "isotope": "67Zn", "quadrupole_coupling_size_MHz": 0.892, "highest_NQR_line_MHz": 0.268}}}, "structure": {"cell": {"a": 3.893, "c": 11.77}, "sites": [["Rh", "2g", 0, 0, 0.3373], ["Pt", "1c", 0.5, 0.5, 0], ["Pt", "2e", 0, 0.5, 0.5], ["Pt", "2h", 0.5, 0.5, 0.3298], ["Pt", "4i", 0, 0.5, 0.1648], ["Zn", "1a", 0, 0, 0]], "relaxed_in": "r²SCAN", "starting_structure": "a calculated one from the Alexandria database"}, "ground_state": {"method": "r²SCAN", "program": "dft", "energy_above_hull_meV_per_atom": 11, "magnetic_order": "antiferromagnetic", "kind_of_order_is_decided_in_this_method": false}, "notes_on_the_results": {"notes": ["At Pt2, a coarser mesh of k-points changes the gradient by 22%.", "By Löwdin's projections in the DFT code, Pt1's d orbitals hold 9.03 electrons, and dxy + dx²−y² − (dxz + dyz)/2 − dz² is +0.14, with z along the axis of Vzz; Pt3's d orbitals hold 8.92 electrons, and dxy + dx²−y² − (dxz + dyz)/2 − dz² is −0.03, with z along the axis of Vzz; Pt4's d orbitals hold 8.99 electrons, and dxy + dx²−y² − (dxz + dyz)/2 − dz² is +0.09, with z along the axis of Vzz. These counts move charge from anions to cations, so they compare only between sites with like neighbours, and to about 0.03 electron. A positive imbalance makes Vzz more positive, but uneven p orbitals, which aren't counted, often outweigh it.", "The gradient at Pt1, Pt2, Pt3 and Pt4 is what is left of large parts that cancel.", "At Rh and Zn, a coarser mesh of k-points may change the gradient by up to a quarter, or by 0.04 × 10²¹ V/m² where it is small.", "We haven't compared a gradient at Pt1, Pt2, Pt3 and Pt4 with measurement, so the known error doesn't cover it.", "The remaining notes are on the crystal's structure and ground state.", "The magnetic order is undecided, since the lowest states are too close to rank with confidence. DFT often gives a metal weak moments that the real one lacks, so this one's may not be real.", "We don't give the band gap with spin–orbit coupling, which is in doubt."]}, "run_times": {"this_property": ["r²SCAN single point with electric field gradients (12 atoms, 1,024 k-points, spin-polarised): 3.1 min on 16 vCPUs (Intel Xeon).", "r²SCAN single point with electric field gradients on a coarser k-mesh as a check (12 atoms, 486 k-points, spin-polarised): 3.3 min on 4 vCPUs (Intel Xeon).", "r²SCAN single point (12 atoms, 486 k-points, spin-polarised): 71 s on 16 vCPUs (AMD EPYC).", "Together these used 81 vCPU-minutes."]}}